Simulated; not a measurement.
{"formula": "Pb2MgBr6", "space_group": "C2/m", "property": "orbital make-up of the electronic states", "method": {"name": "r²SCAN+rVV10, with Löwdin's projections of the states", "program": "our DFT code", "known_error": "In our tests on 61 crystals, our DFT code and VASP agreed within 0.05 eV on a centre and 1 point on a share nine times in ten, but another choice of orbitals often changes a share by 10 to 60% of itself, and typically moves a centre by 0.1 eV, or by 0.3 for an early metal's d and 0.7 for a metal's p."}, "notes": ["Our DFT code projects the states on free atoms' orbitals, made orthogonal by Löwdin's method, and our own script averages over energy, so counts and shares are approximate.", "A shell's centre is the mean energy of the middle 80% of its filled states, over all its element's atoms, and its marks are the means around their 10% and 90% points. Its count includes its share of the bonds, so a formally empty shell has one too.", "Energies are from the valence-band top, and states are counted down to −17 eV. A shell may have gaps between its marks, so its centre is a mean and needn't be a level. Weight in a distant band can pull a mark far out, and the centre too.", "The shares of the highest filled and the lowest empty state are means over any states that are degenerate with them. Those within 0.3 eV can differ, since a flatter band nearby can outweigh that state.", "The rest of the states lies in shells that aren't named, such as most elements' outer s, or in no orbital, as between the atoms. Most metals' empty p shells aren't projected on, so their neighbours' counts and shares take in part of that weight.", "These states are calculated without spin–orbit coupling, which would split Br 4p and Pb 6p.", "The remaining notes are on the crystal's structure and ground state.", "Without spin–orbit coupling, the gap in r²SCAN+rVV10 of a halide of Tl or Pb is typically about 10% too narrow.", "With spin–orbit coupling a gap in r²SCAN+rVV10 is usually too narrow, so it needn't be nearer the real one than the gap without."], "caution": "The crystal's structure or ground state is in some doubt; see the notes after the results.", "values": {"filled_shells": {"Pb 6s": {"electrons_per_atom": 2.0, "centre_eV": -6.4, "lower_mark_eV": -7.6, "upper_mark_eV": -0.8}, "Pb 6p": {"electrons_per_atom": 1.4, "centre_eV": null, "lower_mark_eV": null, "upper_mark_eV": -1.2}, "Br 4p": {"electrons_per_atom": 5.5, "centre_eV": -1.6, "lower_mark_eV": -3.2, "upper_mark_eV": -0.5}}, "shares_within_0.3_eV_of_the_valence_band_top_percent": {"Br 4p": 86, "Pb 6s": 11, "Pb 6p": 2, "the rest": 1}, "shares_within_0.3_eV_of_the_conduction_band_bottom_percent": {"Pb 6p": 69, "Br 4p": 17, "Pb 6s": 1, "the rest": 13}, "shares_of_the_highest_filled_state_percent": {"Br 4p": 86, "Pb 6s": 13, "Pb 6p": 1}, "shares_of_the_lowest_empty_state_percent": {"Pb 6p": 71, "Br 4p": 13, "Pb 6s": 2, "the rest": 15}}, "structure": {"cell": {"a": 15.21, "b": 4.074, "c": 8.636, "beta": 88.85}, "sites": [["Pb", "4i", 0.3791, 0, 0.6077], ["Mg", "2a", 0, 0, 0], ["Br", "4i", -0.0352, 0, 0.3041], ["Br", "4i", 0.2506, 0, 0.3148], ["Br", "4i", 0.385, 0, 0.9538]], "relaxed_in": "r²SCAN+rVV10", "starting_structure": "a calculated one from the Alexandria database"}, "ground_state": {"method": "r²SCAN+rVV10", "program": "our DFT code", "energy_above_hull_meV_per_atom": 27, "magnetic_order": "none"}, "notes_on_the_results": {"notes": ["Part of Pb 6p lies far down, among the s bands, which pull its lower mark down to −13.9 eV, and can pull its centre too, which comes out at −3.74 eV, so neither is given as a value.", "The remaining notes are on the crystal's structure and ground state.", "The crystal's relaxation moved far from the starting structure."]}, "run_times": {"this_property": ["Our DFT code, r²SCAN+rVV10 single point with density of states (9 atoms, 147 k-points, 1,372-point k-mesh for the density of states): 53 s on 16 vCPUs (Intel Xeon)."]}}